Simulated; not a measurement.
{"formula": "Mn2AuGe2", "space_group": "Pmma", "property": "magnetic ground state among collinear orders", "method": {"name": "r²SCAN", "program": "dft", "known_error": "On metals of V to Ni other than oxides and halides in our tests, it told rightly whether a magnet has a net moment or is an antiferromagnet in 82 of 96, made strong magnets' net moments 14% too large on average, and gave moments to 13 of 22 that have no magnetic order. Its competing phases and elements may have used any of our builds. Put on one zero, their energies agreed within 0.13 meV per atom in nine of ten, but about one magnetic run in fifty ended in another state."}, "notes": ["The moments are spins alone, and a site's is that within a sphere whose radius is about 0.4 of its atom's shortest bond.", "A label such as Mn1 counts that element's sites, in the structure's order.", "The values with spin–orbit coupling rest on a further run, with no atom moved and the spins started along c. All the others leave it out.", "The polarisation is averaged over about 0.1 eV.", "Moments that are too large can reverse the polarisation's sign, as they do in iron.", "In our tests r²SCAN made most magnetic metals' net moments too large, a few by over half. A weak moment can be several times too large, and even a large one may not be real.", "r²SCAN's large moments on Mn made several metals' volumes over 5% too large in our tests."], "caution": "Some of these results are doubtful; see the notes after them.", "structure": {"cell": {"a": 5.356, "b": 4.19, "c": 7.284}, "sites": [["Mn", "2a", 0, 0, 0], ["Mn", "2e", 0.25, 0, 0.3275], ["Au", "2d", 0, 0.5, 0.5], ["Ge", "2e", 0.25, 0, 0.6978], ["Ge", "2f", 0.25, 0.5, 0.0953]], "relaxed_in": "r²SCAN", "starting_structure": "a calculated one from the Open Quantum Materials Database"}, "values": {"magnetic_order": "ferrimagnetic", "kind_of_order_is_decided_in_this_method": true, "net_moment_μB_per_formula_unit": 3.13, "magnetisation_T": 0.45, "site_moments_μB": {"Mn1": 3.21, "Mn2": [3.69, -3.73], "Ge1": [0.01, -0.09], "Ge2": [-0.04, -0.11]}, "spin_polarisation_at_fermi_level_percent": 11, "with_spin_orbit": {"sizes_of_spin_moments_μB": {"Mn": {"from": 3.23, "to": 3.72}}, "net_spin_moment_μB_per_formula_unit": 3.2}, "without_it_on_the_same_k_points": {"sizes_of_spin_moments_μB": {"Mn": {"from": 3.23, "to": 3.72}}, "net_spin_moment_μB_per_formula_unit": 3.2}, "list_of_orders": [{"order": "the ground state's order (spins opposed in none of the Mn1–Mn1 pairs at 2.70 Å, half of the Mn1–Mn2 pairs at 2.75 Å, all of the Mn2–Mn2 pairs at 3.69 Å and none of the Mn1–Mn1 pairs at 4.16 Å)", "energy_meV_per_magnetic_atom": -86}, {"order": "spins opposed in none of the Mn1–Mn1 pairs at 2.70 Å, all of the Mn1–Mn2 pairs at 2.75 Å, all of the Mn2–Mn2 pairs at 3.69 Å and none of the Mn1–Mn1 pairs at 4.16 Å", "energy_meV_per_magnetic_atom": -61}, {"order": "spins opposed in none of the Mn1–Mn1 pairs at 2.70 Å, none of the Mn1–Mn2 pairs at 2.75 Å, all of the Mn2–Mn2 pairs at 3.69 Å and none of the Mn1–Mn1 pairs at 4.16 Å", "energy_meV_per_magnetic_atom": -60}, {"order": "spins opposed in all of the Mn1–Mn1 pairs at 2.70 Å, half of the Mn1–Mn2 pairs at 2.75 Å, all of the Mn2–Mn2 pairs at 3.69 Å and none of the Mn1–Mn1 pairs at 4.16 Å", "energy_meV_per_magnetic_atom": -37}, {"order": "parallel spins", "energy_meV_per_magnetic_atom": 0}]}, "ground_state": {"method": "r²SCAN", "program": "dft", "energy_above_hull_meV_per_atom": 132}, "notes_on_the_results": {"notes": ["By their coarse meshes of k-points, the list's energies can be several meV off.", "Spins are parallel out to 2.68 Å, and opposed in half of the Mn1–Mn2 pairs at 2.74 Å and in all of the Mn2–Mn2 pairs at 3.67 Å.", "This is the lowest state found from 14 collinear starts. The list's distances and energies, per Mn, are from rougher runs with fewer k-points, on the structure relaxed from parallel spins. With the two compared states relaxed and with the full k-points, this state lies 92 meV per Mn below parallel spins. The list leaves out further states, from −32 up.", "In its magnetic order, a distortion shifts atoms by up to 0.03 Å, which is averaged out in the structure that is given."]}}